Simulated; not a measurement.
{"formula": "CsPrZnTe3", "space_group": "Cmcm", "property": "lattice thermal conductivity", "of": {"temperature_K": 600}, "method": {"name": "the phonons' Boltzmann equation with three-phonon, four-phonon and isotope scattering, and wave-like tunnelling between branches, on forces from r²SCAN+rVV10", "program": "Our DFT code, phono3py 4.13 and FourPhonon 1.3, with our own scripts for the force constants", "known_error": "In our tests near 300 K, some in PBEsol, crystals that were too anharmonic for this method or had imaginary modes came out at 0.3 to 4 times the measured value."}, "notes": ["An element's sites are numbered in the order in which the structure lists them.", "Wavevectors q are in the reciprocal axes of the conventional cell. After ≡ comes the shortest equivalent one.", "Our tests of these vibrations against measurement had no crystal with a partly filled 4f shell in the core.", "The values leave out spin–orbit coupling.", "The remaining notes are on the crystal's structure and ground state.", "Pr is calculated as trivalent, with its 4f electrons held in the core, so their moment and levels are left out. Its PAW file is pslibrary's, regenerated with an added f projector that was set by agreement with VASP.", "The gap in r²SCAN+rVV10 is typically 20 to 30% too narrow, by our tests.", "With spin–orbit coupling a gap in r²SCAN+rVV10 is usually too narrow, so it needn't be nearer the real one than the gap without.", "The ground state's values with spin–orbit coupling are our DFT code's without it, plus the changes that VASP finds in r²SCAN, since our DFT code can't add it with our PAW files that hold 4f electrons in the core."], "caution": "Some of these results are doubtful; see the notes after them.", "structure": {"cell": {"a": 4.498, "b": 16.671, "c": 12.006}, "sites": [["Cs", "4c", 0, 0.2576, 0.25], ["Pr", "4a", 0, 0, 0], ["Zn", "4c", 0, 0.5409, 0.25], ["Te", "4c", 0, 0.9417, 0.25], ["Te", "8f", 0, 0.3729, 0.565]], "relaxed_in": "r²SCAN+rVV10", "starting_structure": "a measured one from the Crystallography Open Database"}, "values": {"conductivity_W_per_m_K": null}, "ground_state": {"method": "r²SCAN+rVV10", "program": "our DFT code", "energy_above_hull_meV_per_atom": 0, "magnetic_order_without_4f_moments": "none"}, "notes_on_the_results": {"notes": ["The conductivity isn't settled, since in displacements as large as thermal motion's at 600 K the cubic forces are 31.9% of the harmonic ones, and we trust force constants of the lattice at rest only up to 30%. Its phonons' widths are on average 7.1% of their frequencies. The fitted force constants give no imaginary phonon.", "The solution itself came to 0.48 W/(m K), as a mean over directions. That and the figures below may be far off, and count as no values. In our tests, crystals that were too anharmonic mostly came out at 0.4 to 0.9 times their measured conductivities, but CuI at 4 times. The force constants were fitted to the forces in 118 randomly displaced supercells, with Born charges found by perturbation theory in our DFT code with r²SCAN.", "By direction, the solution came to 0.74 W/(m K) along a, 0.23 along b and 0.46 along c.", "The heat capacity is 1.10 MJ/(m³ K). In displacements as large as classical thermal motion's, the cubic forces are 32% of the harmonic ones. The strongest bonds set that figure, which says little of a loosely held atom. Over all the modes, most of which carry little heat, the phonons' widths are on average 7.1% of their frequencies. Four-phonon collisions make 20% of the scattering of those that carry the heat.", "Half of the heat is carried by phonons below 30 cm⁻¹, and nine tenths below 87, in a spectrum that reaches 192. Half is carried by free paths of over 5.4 nm, in modes that hold 2.5% of the heat capacity. Half is carried by phonons that are faster than 1.3 km/s, and half by those that live longer than 4.2 ps. These medians follow whichever modes still carry the heat, so more scattering can raise them. Those figures are of the mean over directions. In the worst one, half of the heat is carried by modes that hold 0.37% of the heat capacity, and the carriers' velocities have a median component that way of 0.83 km/s, and their lifetimes a median of 6.2 ps. In the best, those are 1.6%, 1.2 km/s and 4.2 ps.", "By frequency, in steps of 20 cm⁻¹ from zero, the shares of the heat are 28, 37, 14, 9, 3, 2 and 3%, with 4% above 140. By branch, counted from the lowest at each wavevector, the first 6 carry 18, 18, 17, 9, 7 and 2%, and the other 30 together 29%.", "These are the 8 modes with the largest shares of the heat on this mesh of 750 wavevectors, each with its number of equivalent wavevectors, its frequency, speed and lifetime, and their joint share: branch 3 at q = (1/15, 0, 0), ×2, 15 cm⁻¹, 3.0 km/s, 30 ps, 3.4%; branch 2 at q = (1/15, 0, 1/5), ×4, 15 cm⁻¹, 1.7 km/s, 22 ps, 1.5%; branch 3 at q = (0, 1/5, 0), ×2, 9 cm⁻¹, 2.1 km/s, 34 ps, 1.5%; branch 3 at q = (1/15, 1/5, 0), ×4, 18 cm⁻¹, 2.8 km/s, 8.5 ps, 1.4%; branch 2 at q = (1/15, 1/5, 0), ×4, 9 cm⁻¹, 1.4 km/s, 32 ps, 1.4%; branch 2 at q = (0, 0, 1/5), ×2, 10 cm⁻¹, 1.7 km/s, 28 ps, 1.2%; branch 1 at q = (1/15, 0, 0), ×2, 9 cm⁻¹, 1.7 km/s, 27 ps, 1.0%; branch 1 at q = (0, 1/5, 1/5), ×4, 9 cm⁻¹, 1.5 km/s, 18 ps, 1.0%. The modes nearest Γ also stand for the longer waves that the mesh misses, so their shares, and those of the lowest frequencies, depend on the mesh. The four-phonon rates are sampled at random, so the lifetime and share of a mode that is scattered mostly that way can be far off.", "It would be 22% higher without four-phonon scattering, the same with one isotope of each element, and 1% lower by relaxation times, which treat every collision as resisting the flow. Tunnelling between modes gives 25% of it, or 0.12 W/(m K), which is left out of the shares of the heat above. Our own correction for the longest sound waves, which phono3py's mesh samples poorly, gives 6% of the conductivity. In grains of 100 nm, whose walls scatter every phonon, it is 0.44 W/(m K), or 92% as much. That includes 0.12 W/(m K) of tunnelling, which was calculated again with the walls' scattering added to the modes' widths. Of the heat in those grains, tunnelling aside, half is carried below 32 cm⁻¹ and nine tenths below 98, and the lowest three branches carry 49%. With tunnelling, the conductivity within such a grain is 0.67 W/(m K) along a, 0.21 along b and 0.44 along c. Tunnelling isn't calculated again for the mean values without four-phonon scattering and with one isotope of each element, but is held at 0.12 W/(m K).", "By the fitted force constants, the lowest optical mode at Γ is 23 cm⁻¹, with 42% of its kinetic energy on Te (28% on Te2 and 14% on Te1), 29% on Pr and 28% on Cs; and the lowest mode of the waves that double the cell, at the zone-boundary point q = (1, 0, 0) ≡ (0, 1, 0), is 11 cm⁻¹, moving the atoms mostly along c, with 51% of its kinetic energy on Te (35% on Te2 and 16% on Te1), 22% on Pr and 20% on Cs. Under 40 cm⁻¹ the fit can be off by tens of cm⁻¹, and can hide a weak instability. A mode can be low because its atoms are heavy, so these shares needn't show which atom is held most loosely.", "At 600 K its phonons are strongly damped. Heat then also shifts their frequencies, which is left out, and can change the value by a third or more. The 4f levels of Pr, which scatter phonons and hold heat in a real crystal, are left out.", "A separate calculation of its harmonic spectrum, by frozen waves, found no imaginary mode at its own wavevectors.", "The remaining notes are on the crystal's structure and ground state.", "The ground state's band edges weren't searched for again with spin–orbit coupling, so its gap with that may be too wide."]}, "run_times": {"this_property": ["Drawing of randomly displaced supercells: 2 s on 4 vCPUs (AMD EPYC).", "Our DFT code, r²SCAN+rVV10 single point, 122 runs: from 10 s (48 atoms, 4 k-points) to 44 s (60 atoms, 2×2×2 k-mesh) on 16 vCPUs, summing to 40 min.", "Our DFT code, r²SCAN DFPT permittivity and Born charges with their ground state (12 atoms, 48 k-points, 256-point k-mesh for the field's response in a reduced basis): 5.6 min on 16 vCPUs (AMD EPYC).", "phono3py and FourPhonon, phonon Boltzmann transport with three-phonon scattering and randomly sampled four-phonon processes, after a fit of force constants to given forces (12 atoms, 750 three-phonon q-points): 4.7 min on 16 vCPUs (AMD EPYC).", "Together these used 14 vCPU-hours."]}}